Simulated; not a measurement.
{"formula": "C8H12N2O8Zn", "space_group": "P2_1/c", "property": "band gap under pressure", "method": {"name": "r²SCAN+rVV10, from cells of slightly less and more volume with the shape and atoms relaxed, at 0 K", "program": "dft", "known_error": "In our tests of r²SCAN on nine mostly stiff crystals without moments, the gap's dE/d ln V was on average 1.0 eV from the measured one and its dE/dP 7 meV per GPa, though a soft crystal's error per GPa can be many times that."}, "notes": ["Its molecules, chains or layers are only weakly bound to one another, so the modulus, and any slope per GPa, is rough.", "The remaining notes are on the crystal's structure and ground state.", "The gap in r²SCAN+rVV10 is typically 20 to 30% too narrow, by our tests."], "values": {"gap_slope_with_pressure_meV_per_GPa": 83.5, "gap_slope_with_log_volume_eV": -1.71, "least_direct_gap_slope_with_log_volume_eV": -1.79, "hydrostatic_bulk_modulus_GPa": 20.5}, "structure": {"cell": {"a": 7.082, "b": 11.042, "c": 10.085, "beta": 134.88}, "sites": [["N", "4e", 0.3166, 0.003, 0.0114], ["H", "4e", 0.1271, 0.1451, 0.2611], ["H", "4e", 0.1448, 0.7095, 0.6802], ["H", "4e", 0.2636, 0.6073, 0.8275], ["H", "4e", 0.2869, 0.1872, 0.9604], ["H", "4e", 0.3781, 0.1289, 0.2952], ["H", "4e", 0.3807, 0.6818, 0.5615], ["Zn", "2a", 0, 0, 0], ["C", "4e", 0.0069, 0.072, 0.4377], ["C", "4e", 0.1309, 0.5482, 0.005], ["C", "4e", 0.3815, 0.1034, 0.977], ["C", "4e", 0.4351, 0.6004, 0.5349], ["O", "4e", 0.0145, 0.159, 0.362], ["O", "4e", 0.1843, 0.1413, 0.1957], ["O", "4e", 0.2265, 0.6282, 0.7161], ["O", "4e", 0.2882, 0.6066, 0.0109]], "relaxed_in": "r²SCAN+rVV10", "starting_structure": "a measured one from the Crystallography Open Database"}, "ground_state": {"method": "r²SCAN+rVV10", "program": "dft", "energy_above_hull_meV_per_atom": 201, "band_gap_eV": 1.95, "magnetic_order": "none"}, "notes_on_the_results": {"notes": ["With 2% less and more volume (steps of 0.02 in ln V), and the shape and atoms relaxed, the pressure changes by +0.43 and −0.39 GPa, which is a bulk modulus of 20.5 GPa. Each 1% of volume changes a by 0.18%, b by 0.45% and c by −0.04%, and the angles too.", "The r²SCAN+rVV10 gap changes by +34 meV when squeezed and by −35 meV when stretched, so dE/d ln V is −1.71 eV and dE/dP is 83.5 meV per GPa.", "The least direct gap changes by +35 meV when squeezed and by −37 meV when stretched, so its dE/d ln V is −1.79 eV and its dE/dP is 87.1 meV per GPa.", "The remaining notes are on the crystal's structure and ground state.", "Its volume ends 5% smaller than in the measured structure from which it began. The calculation leaves out thermal and zero-point expansion."]}, "run_times": {"this_property": ["r²SCAN+rVV10 relaxation in a fixed cell, 7 runs (62 atoms, 72 k-points): from 20 s (1 step) to 73 s (9 steps) on 16 vCPUs (AMD EPYC), summing to 5.2 min.", "r²SCAN+rVV10 single point with band energies, 3 runs (62 atoms): from 16 s (24 k-points, bands at 42 k-points) to 17 s (16 k-points, bands at 42 k-points) on 16 vCPUs (AMD EPYC), summing to 50 s.", "Together these used 96 vCPU-minutes."]}}